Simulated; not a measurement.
{"formula": "AgBiSe2", "space_group": "R-3m", "property": "Seebeck coefficient against doping and temperature", "of": {"carriers": "electrons"}, "method": {"name": "Boltzmann equation at a constant relaxation time, on HSE06's bands with spin–orbit coupling, as our own script fitted them to its levels and r²SCAN's", "program": "The DFT code and BoltzTraP2 26.3.1", "known_error": "In our tests on 16 doped crystals with gaps under 1 eV in r²SCAN, it missed 66 measured coefficients by 20 μV/K in the median, and nine in ten by under 70."}, "notes": ["BoltzTraP2 interpolated the bands from 640 k-points that symmetry leaves distinct, and misses further points near the edges by about 1 meV.", "Each mass is that of one parabolic band with as many electrons and the same conductivity or Seebeck coefficient. Those are of the electrons alone, and count the undoped crystal's own among them.", "The values without an axis are for grains of all orientations side by side.", "While one sign of carrier conducts, the coefficient depends on how the relaxation time changes with energy, and not on its length. The second set of values has scattering in proportion to the density of states, which in doped crystals missed measurements by more, nearly always falling short, and sometimes had the wrong sign.", "Doping only moves the Fermi level in the static crystal's bands, which is crude at 10²¹ per cm³. Phonon drag and polarons are left out, and whether the crystal can be so doped or so heated isn't calculated.", "The remaining notes are on the crystal's structure and ground state.", "A measured crystal that otherwise matches it is reported with a distortion to a lower symmetry, which the calculated one lacks.", "r²SCAN puts Cu's and Ag's filled d levels too high, so such a compound's gap is typically 0.6 to 1.1 eV too narrow, and can close.", "With spin–orbit coupling a gap in r²SCAN is usually too narrow, so it needn't be nearer the real one than the gap without."], "caution": "Some of these results are doubtful; see the notes after them.", "values": {"net_doping_per_cm3": [1e+18, 1e+19, 1e+20, 1e+21], "seebeck_coefficient_microvolt_per_K": {"300 K": [-350, -174, -71, -28], "600 K": [-70, -271, -134, -61], "900 K": [105, -59, -184, -95]}, "seebeck_coefficient_with_scattering_by_density_of_states_microvolt_per_K": {"300 K": [-279, -104, -28, -18], "600 K": [-288, -186, -52, -19], "900 K": [-174, -183, -87, -23]}, "seebeck_coefficient_by_axis_microvolt_per_K": {"a": {"300 K": [-353, -178, -73, -25], "600 K": [-141, -277, -132, -53], "900 K": [40, -110, -180, -84]}, "c": {"300 K": [-321, -139, -24, -47], "600 K": [350, -184, -163, -103], "900 K": [384, 264, -242, -154]}}, "conductivity_over_relaxation_time_1e18_per_ohm_m_s": {"300 K": [0.11, 1.1, 8.8, 46], "600 K": [0.24, 0.95, 7.9, 46], "900 K": [1.6, 1.7, 7.0, 46]}, "conductivity_over_relaxation_time_by_axis_1e18_per_ohm_m_s": {"a": {"300 K": [0.15, 1.4, 13, 59], "600 K": [0.31, 1.3, 11, 58], "900 K": [1.9, 2.2, 9.8, 58]}, "c": {"300 K": [0.031, 0.27, 0.94, 20], "600 K": [0.1, 0.19, 1.1, 20], "900 K": [0.88, 0.68, 1.4, 21]}}, "undoped_seebeck_coefficient_microvolt_per_K": {"300 K": 110, "600 K": 119, "900 K": 125}, "undoped_seebeck_coefficient_with_scattering_by_density_of_states_microvolt_per_K": {"300 K": -545, "600 K": -275, "900 K": -170}, "undoped_seebeck_coefficient_by_axis_microvolt_per_K": {"a": {"300 K": -5, "600 K": 34, "900 K": 60}, "c": {"300 K": 574, "600 K": 475, "900 K": 393}}, "undoped_conductivity_over_relaxation_time_1e18_per_ohm_m_s": {"300 K": 0.0017, "600 K": 0.23, "900 K": 1.6}, "undoped_conductivity_over_relaxation_time_by_axis_1e18_per_ohm_m_s": {"a": {"300 K": 0.002, "600 K": 0.28, "900 K": 1.9}, "c": {"300 K": 0.00099, "600 K": 0.13, "900 K": 0.92}}, "undoped_carriers_of_each_sign_per_cm3": {"300 K": 7500000000000000.0, "600 K": 1.2e+18, "900 K": 9.1e+18}, "fermi_level_above_the_conduction_band_bottom_eV": {"300 K": [-0.04, 0.04, 0.18, 0.46], "600 K": [-0.11, -0.01, 0.15, 0.45], "900 K": [-0.1, -0.07, 0.11, 0.43]}, "conductivity_mass_in_electron_masses": {"300 K": [0.26, 0.27, 0.32, 0.61], "600 K": [0.3, 0.31, 0.36, 0.62], "900 K": [0.36, 0.36, 0.41, 0.62]}, "seebeck_mass_in_electron_masses": {"300 K": [0.33, 0.36, 0.53, 0.93], "600 K": [0.44, 0.46, 0.56, 1.0], "900 K": [0.56, 0.56, 0.64, 1.1]}, "highest_power_factor_over_relaxation_time_1e10_W_per_m_K2_s": {"300 K": 4.9, "600 K": 17, "900 K": 41}, "doping_at_that_power_factor_per_cm3": {"300 K": 5e+20, "600 K": 1e+21, "900 K": 1e+21}, "seebeck_coefficient_at_that_power_factor_microvolt_per_K": {"300 K": -41, "600 K": -61, "900 K": -95}, "with_a_coefficient_of_at_least_100_microvolt_per_K": {"highest_power_factor_over_relaxation_time_1e10_W_per_m_K2_s": {"300 K": 4.7, "600 K": 14, "900 K": 38}, "doping_at_that_power_factor_per_cm3": {"300 K": 5e+19, "600 K": 2e+20, "900 K": 8e+20}, "seebeck_coefficient_at_that_power_factor_microvolt_per_K": {"300 K": -101, "600 K": -101, "900 K": -101}}, "gap_of_these_bands_eV": 0.38}, "structure": {"cell": {"a": 4.171, "c": 19.801}, "sites": [["Ag", "3a", 0, 0, 0], ["Bi", "3b", 0, 0, 0.5], ["Se", "6c", 0, 0, 0.2538]], "relaxed_in": "r²SCAN", "starting_structure": "a measured one from the Crystallography Open Database"}, "ground_state": {"method": "r²SCAN", "program": "dft", "energy_above_hull_meV_per_atom": 0, "magnetic_order": "none"}, "notes_on_the_results": {"notes": ["The bands are r²SCAN's, corrected by a fit to HSE06's own levels at 56 k-points. Near the edges the fit misses a point that is left out of it by about 2 meV, on average.", "The bands have a gap of 0.38 eV, against a gap of 0.23 eV in r²SCAN with spin–orbit coupling.", "Within 0.3 eV of their bottom, the conduction bands have minima at the zone-boundary point k = (0, 0, 1.5) (one valley), at Γ (one valley, 0.11 eV higher) and at a point near k = (0, 0.17, 0.42) (6 valleys, 0.29 eV higher). Here k is in the reciprocal axes of the conventional cell. Valleys with a barrier of under 15 meV between them count as one.", "The undoped crystal's own electrons and holes change the coefficient by 10 μV/K or more up to 10¹⁹ per cm³ at 600 K and up to 10¹⁹ at 900 K, and the second set's often at heavier doping and lower temperature too. Those values, of which some even have their sign reversed, hang on the gap, and on giving electrons and holes the same relaxation time.", "The undoped values hang on the gap, and the coefficient above all on the assumption that electrons and holes have the same relaxation time. At 300, 600 and 900 K the two sets disagree even in its sign, so the bands alone don't settle it. At 300 K they hold only for a perfect crystal, since a real one's defects can outnumber so few carriers.", "The highest power factor is sought among the dopings of 10¹⁷ to 10²¹ per cm³ that give the coefficient the carriers' own sign, and leave the Fermi level within 0.5 eV of the gap. At 600 and 900 K it is still rising at one of those limits. At 300, 600 and 900 K its coefficient is under 100 μV/K in size, so the carriers' own conduction of heat would leave a poor thermoelectric.", "The remaining notes are on the crystal's structure and ground state.", "The crystal's relaxation began in space group P-3m1 with 12 atoms in the primitive cell, and ended within 0.03 Å of the higher symmetry of space group R-3m.", "Learned potentials relaxed some other structures of this formula and put them higher, and DFT didn't calculate them, so one may still be lower."]}, "run_times": {"this_property": ["r²SCAN+SOC single point with band energies, 5 runs (4 atoms, 196 k-points): from 9 s (bands at 4 k-points) to 20 s (bands at 48 k-points) on 4 vCPUs (AMD EPYC), summing to 66 s.", "r²SCAN+SOC single point with band energies, 4 runs (4 atoms, 196 k-points): from 13 s to 28 s (both of those: bands at 132 k-points) on 16 vCPUs (AMD EPYC), summing to 72 s.", "Gaussian-process model of a hybrid's correction to the bands, 3 runs: 2 s each on 4 vCPUs (AMD EPYC), summing to 6 s.", "HSE06+SOC single point with band energies, 2 runs (4 atoms, 49 k-points, light settings): 49 s (bands at 20 k-points) and 55 s (bands at 28 k-points) on 16 vCPUs (AMD EPYC).", "BoltzTraP2, band interpolation and Boltzmann transport (4 atoms, 3 bands, 640 irreducible k-points): 24 s on 4 vCPUs (AMD EPYC).", "BoltzTraP2, band interpolation and search for valleys (4 atoms, 3 bands, 640 irreducible k-points): 22 s on 4 vCPUs (AMD EPYC).", "Together these used 55 vCPU-minutes."]}}